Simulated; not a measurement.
{"formula": "Mg4Ag5In", "space_group": "P4/mmm", "property": "optical response and colour of a metal", "method": {"name": "r²SCAN", "program": "dft", "known_error": "In our tests on 21 metals, its reflectance near 633 nm missed the measured one by 4 percentage points in the median, but by 19 to 28 in copper, TiN and AuAl₂, and in an earlier test by 38 in VN."}, "notes": ["The spectrum is that of independent particles, without local fields or spin–orbit coupling. The free electrons' damping isn't calculated, but taken as 0.1 eV. The transitions between bands are smeared by 0.1 eV, and their lifetimes, which would smooth peaks and dips, are left out.", "A reflectance is a flat surface's at normal incidence, and the colour is that of its mirror reflection in daylight. They and ε are means over polarisations. The film is free-standing and has that mean ε, and the sunlight is AM1.5G. The sphere is far smaller than the wavelength, and a value for a range is a mean over photon energy. The dip is the lowest clear local minimum from 390 to 750 nm, and its place is only rough.", "r²SCAN puts the filled d bands of Ag too high, so any transitions from them begin too low, in a true metal by some tenths of an eV.", "The lowest plasmon is taken as the first energy at which ε₁ rises through zero with an ε₂ under 2, or under 5 if that zero is sharp. The strongest peak of energy loss can lie far higher. Over 8 eV ε₁ often grazes zero, so the plasmon can be many eV wide, and another zero could have counted. Its energy hasn't been tested against measurement."], "structure": {"cell": {"a": 3.339, "c": 16.516}, "sites": [["Mg", "2g", 0, 0, 0.0985], ["Mg", "2g", 0, 0, 0.2945], ["Ag", "1c", 0.5, 0.5, 0], ["Ag", "2h", 0.5, 0.5, 0.198], ["Ag", "2h", 0.5, 0.5, 0.391], ["In", "1b", 0, 0, 0.5]], "relaxed_in": "r²SCAN", "starting_structure": "a calculated one, made by putting other elements into a structure from the Materials Project or the Crystallography Open Database and relaxing it with the learned potential PET-OMat"}, "values": {"unscreened_plasma_energy_of_free_electrons_eV": 7.29, "least_unscreened_plasma_energy_over_polarisations_eV": 6.56, "polarisation_of_plasmon_and_onset": "across c", "lowest_plasmon_eV": 8.64, "interband_onset_eV": null, "reflectance_percent": {"450 nm": 78, "550 nm": 76, "633 nm": 73, "650 nm": 72}, "permittivity_at_633_nm": {"ε1": -18, "ε2": 22}, "dip_in_reflectance": {"wavelength_nm": 740, "reflectance_percent": 69}, "interband_ε2": {"0.5 eV": 87, "0.75 eV": 26, "1 eV": 14, "1.25 eV": 13, "1.5 eV": 17, "2 eV": 21, "3 eV": 5.8, "5 eV": 2.2}, "plasmonic_quality_−ε1/ε2_at_633_nm": 0.81, "colour_CIELAB": {"L*": 90, "a*": -1, "b*": -2, "C*": 2}, "sunlight_absorbed_by_an_opaque_piece_percent": 20, "daylight_through_a_10_nm_film_percent": 19, "width_of_hyperbolic_range_eV": 0.0, "absorption_of_a_small_sphere_in_water_um2_per_um3": {"400 to 700 nm": 11, "700 to 1350 nm": 3.5}, "mean_interband_ε2_from_800_to_2500_nm": 24}, "ground_state": {"method": "r²SCAN", "program": "dft", "energy_above_hull_meV_per_atom": 18, "magnetic_order": "none"}, "notes_on_the_results": {"notes": ["The free electrons' plasma energy is 7.29 eV (7.6 across c and 6.6 along c). The plasmon is given for light polarised across c, where the crystal conducts best. With the transitions between bands, the lowest plasmon lies at 8.64 eV, where that polarisation's ε₁ rises through zero and ε₂, with the free electrons' part, is 1.2.", "Up to 8 eV, the mean ε₂ of the transitions between bands has a local peak of 24 at 1.8 eV. For light polarised across c, the ε₂ of the transitions between bands is already over 1 at 0.3 eV, the lowest energy that is looked at, so no onset is given. A clear window, in which it stays under 1 just above the plasmon, is looked for only where the plasmon lies under 5 eV.", "At 633 nm, depending on the polarisation, it reflects 75% across c and 70% along c, a contrast of 5 points.", "Between 0.5 and 5 eV, a small sphere of it in water absorbs with its most prominent peak at 4.62 eV, where its cross-section for each volume is 236 μm² per μm³ and ε is −3.5 + 2.1i. The sphere's plasmon needs ε₁ near −3.5 and a small ε₂."]}, "run_times": {"this_property": ["r²SCAN single point with independent-particle optics (10 atoms, 324 k-points, 162-point k-mesh for the optics, 130 bands, k·p interpolation between the k-points): 81 s on 4 vCPUs (AMD EPYC)."]}}